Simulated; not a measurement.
{"formula": "PbSO3", "space_group": "Pnma", "property": "infrared spectrum", "method": {"name": "r²SCAN, from the harmonic vibrations at Γ and the Born charges", "program": "dft", "known_error": "In our tests of r²SCAN on 200 measured infrared and Raman lines of 41 crystals, half of the frequencies were within 1.6% and nine in ten within 7%, soft ones worst, but no intensity was compared with a measurement."}, "notes": ["By symmetry, the optical modes are 9Ag + 6B1g + 9B2g + 6B3g, seen in Raman spectra alone; 8B1u + 5B2u + 8B3u, seen in infrared spectra alone; and 6Au, seen in neither.", "Only a few kinds of bond are examined in naming a mode's motion, so it may also stretch others.", "The lines are at their harmonic, transverse frequencies. Stability away from Γ wasn't calculated. Intensities are areas, averaged over directions and for a mole of the formula as it's written. A relative one has the largest as 100, and is null where symmetry forbids the line. Brackets give the direction of the field that is absorbed. Only the main shares of the kinetic energy are given.", "The values leave out spin–orbit coupling.", "The remaining notes are on the crystal's structure and ground state.", "The gap in r²SCAN is typically 20 to 30% too narrow, by our tests.", "With spin–orbit coupling a gap in r²SCAN is usually too narrow, so it needn't be nearer the real one than the gap without."], "values": {"infrared_active_lines": 21, "strongest_line_cm-1": 863, "its_intensity_km_per_mol": 1215, "total_intensity_km_per_mol": 3589, "highest_polar_longitudinal_frequency_cm-1": 1011, "lines": [{"frequency_cm-1": 36, "symmetry": "Au", "relative_intensity": null, "raman_active": false, "kinetic_energy": "Pb 90%"}, {"frequency_cm-1": 47, "symmetry": "Ag", "relative_intensity": null, "raman_active": true, "kinetic_energy": "Pb 99%"}, {"frequency_cm-1": 47, "symmetry": "B3g", "relative_intensity": null, "raman_active": true, "kinetic_energy": "Pb 98%"}, {"frequency_cm-1": 51, "symmetry": "B1g", "relative_intensity": null, "raman_active": true, "kinetic_energy": "Pb 94%"}, {"frequency_cm-1": 54, "symmetry": "Ag", "relative_intensity": null, "raman_active": true, "kinetic_energy": "Pb 100%"}, {"frequency_cm-1": 62, "symmetry": "B2g", "relative_intensity": null, "raman_active": true, "kinetic_energy": "Pb 99%"}, {"frequency_cm-1": 64, "symmetry": "B3u (∥ a)", "relative_intensity": 1, "raman_active": false, "kinetic_energy": "Pb 90%"}, {"frequency_cm-1": 74, "symmetry": "B1u (∥ c)", "relative_intensity": 1, "raman_active": false, "kinetic_energy": "Pb 92%"}, {"frequency_cm-1": 86, "symmetry": "B2u (∥ b)", "relative_intensity": 21, "raman_active": false, "kinetic_energy": "O 53%, Pb 27%, S 20%", "motion": "shifts SO₃ groups"}, {"frequency_cm-1": 92, "symmetry": "B1u (∥ c)", "relative_intensity": 20, "raman_active": false, "kinetic_energy": "O 46%, Pb 32%, S 22%", "motion": "shifts SO₃ groups"}, {"frequency_cm-1": 94, "symmetry": "B3u (∥ a)", "relative_intensity": 15, "raman_active": false, "kinetic_energy": "O 44%, Pb 29%, S 27%", "motion": "shifts SO₃ groups"}, {"frequency_cm-1": 108, "symmetry": "Ag", "relative_intensity": null, "raman_active": true, "kinetic_energy": "O 56%, S 44%", "motion": "shifts SO₃ groups"}, {"frequency_cm-1": 109, "symmetry": "B2g", "relative_intensity": null, "raman_active": true, "kinetic_energy": "Pb 85%"}, {"frequency_cm-1": 113, "symmetry": "B3g", "relative_intensity": null, "raman_active": true, "kinetic_energy": "O 90%", "motion": "turns SO₃ groups"}, {"frequency_cm-1": 123, "symmetry": "B3u (∥ a)", "relative_intensity": 4, "raman_active": false, "kinetic_energy": "O 59%, S 32%", "motion": "shifts SO₃ groups"}, {"frequency_cm-1": 123, "symmetry": "B1g", "relative_intensity": null, "raman_active": true, "kinetic_energy": "O 73%, S 27%", "motion": "shifts SO₃ groups"}, {"frequency_cm-1": 124, "symmetry": "Au", "relative_intensity": null, "raman_active": false, "kinetic_energy": "O 78%"}, {"frequency_cm-1": 134, "symmetry": "B2g", "relative_intensity": null, "raman_active": true, "kinetic_energy": "O 58%, S 37%", "motion": "shifts SO₃ groups"}, {"frequency_cm-1": 136, "symmetry": "B3g", "relative_intensity": null, "raman_active": true, "kinetic_energy": "O 65%, S 34%", "motion": "shifts SO₃ groups"}, {"frequency_cm-1": 138, "symmetry": "B2u (∥ b)", "relative_intensity": 3, "raman_active": false, "kinetic_energy": "O 99%", "motion": "turns SO₃ groups"}, {"frequency_cm-1": 144, "symmetry": "Au", "relative_intensity": null, "raman_active": false, "kinetic_energy": "O 73%, S 27%"}, {"frequency_cm-1": 154, "symmetry": "B1u (∥ c)", "relative_intensity": 0, "raman_active": false, "kinetic_energy": "O 62%, S 36%"}, {"frequency_cm-1": 156, "symmetry": "B2g", "relative_intensity": null, "raman_active": true, "kinetic_energy": "O 58%, S 32%", "motion": "turns SO₃ groups"}, {"frequency_cm-1": 156, "symmetry": "B1g", "relative_intensity": null, "raman_active": true, "kinetic_energy": "O 89%", "motion": "turns SO₃ groups"}, {"frequency_cm-1": 159, "symmetry": "Ag", "relative_intensity": null, "raman_active": true, "kinetic_energy": "O 59%, S 41%", "motion": "shifts SO₃ groups"}, {"frequency_cm-1": 171, "symmetry": "Au", "relative_intensity": null, "raman_active": false, "kinetic_energy": "O 97%", "motion": "turns SO₃ groups"}, {"frequency_cm-1": 172, "symmetry": "Ag", "relative_intensity": null, "raman_active": true, "kinetic_energy": "O 97%", "motion": "turns SO₃ groups"}, {"frequency_cm-1": 184, "symmetry": "B1g", "relative_intensity": null, "raman_active": true, "kinetic_energy": "O 89%", "motion": "turns SO₃ groups"}, {"frequency_cm-1": 185, "symmetry": "B2g", "relative_intensity": null, "raman_active": true, "kinetic_energy": "O 82%, S 18%", "motion": "shifts SO₃ groups"}, {"frequency_cm-1": 191, "symmetry": "B3g", "relative_intensity": null, "raman_active": true, "kinetic_energy": "O 100%", "motion": "turns SO₃ groups"}, {"frequency_cm-1": 196, "symmetry": "B2u (∥ b)", "relative_intensity": 2, "raman_active": false, "kinetic_energy": "O 88%", "motion": "turns SO₃ groups"}, {"frequency_cm-1": 212, "symmetry": "B3u (∥ a)", "relative_intensity": 3, "raman_active": false, "kinetic_energy": "O 91%", "motion": "turns SO₃ groups"}, {"frequency_cm-1": 236, "symmetry": "B1u (∥ c)", "relative_intensity": 3, "raman_active": false, "kinetic_energy": "O 82%, S 16%"}, {"frequency_cm-1": 456, "symmetry": "B3g", "relative_intensity": null, "raman_active": true, "kinetic_energy": "O 85%", "motion": "bends SO₃ groups"}, {"frequency_cm-1": 461, "symmetry": "Au", "relative_intensity": null, "raman_active": false, "kinetic_energy": "O 84%, S 16%", "motion": "bends SO₃ groups"}, {"frequency_cm-1": 462, "symmetry": "Ag", "relative_intensity": null, "raman_active": true, "kinetic_energy": "O 85%", "motion": "bends SO₃ groups"}, {"frequency_cm-1": 466, "symmetry": "B1u (∥ c)", "relative_intensity": 3, "raman_active": false, "kinetic_energy": "O 87%", "motion": "bends SO₃ groups"}, {"frequency_cm-1": 472, "symmetry": "B1g", "relative_intensity": null, "raman_active": true, "kinetic_energy": "O 85%", "motion": "bends SO₃ groups"}, {"frequency_cm-1": 476, "symmetry": "B2u (∥ b)", "relative_intensity": 4, "raman_active": false, "kinetic_energy": "O 84%, S 16%", "motion": "bends SO₃ groups"}, {"frequency_cm-1": 484, "symmetry": "B2g", "relative_intensity": null, "raman_active": true, "kinetic_energy": "O 89%", "motion": "bends SO₃ groups"}, {"frequency_cm-1": 486, "symmetry": "B3u (∥ a)", "relative_intensity": 0, "raman_active": false, "kinetic_energy": "O 84%, S 16%", "motion": "bends SO₃ groups"}, {"frequency_cm-1": 621, "symmetry": "B3u (∥ a)", "relative_intensity": 10, "raman_active": false, "kinetic_energy": "O 64%, S 36%", "motion": "bends SO₃ groups"}, {"frequency_cm-1": 623, "symmetry": "Ag", "relative_intensity": null, "raman_active": true, "kinetic_energy": "O 66%, S 34%", "motion": "bends SO₃ groups"}, {"frequency_cm-1": 630, "symmetry": "B2g", "relative_intensity": null, "raman_active": true, "kinetic_energy": "O 67%, S 33%", "motion": "bends SO₃ groups"}, {"frequency_cm-1": 641, "symmetry": "B1u (∥ c)", "relative_intensity": 4, "raman_active": false, "kinetic_energy": "O 69%, S 31%", "motion": "bends SO₃ groups"}, {"frequency_cm-1": 863, "symmetry": "B2u (∥ b)", "relative_intensity": 100, "raman_active": false, "kinetic_energy": "O 59%, S 41%", "motion": "stretches S–O antisymmetrically"}, {"frequency_cm-1": 871, "symmetry": "Au", "relative_intensity": null, "raman_active": false, "kinetic_energy": "O 59%, S 41%", "motion": "stretches S–O antisymmetrically"}, {"frequency_cm-1": 872, "symmetry": "B1g", "relative_intensity": null, "raman_active": true, "kinetic_energy": "O 59%, S 41%", "motion": "stretches S–O antisymmetrically"}, {"frequency_cm-1": 894, "symmetry": "B3g", "relative_intensity": null, "raman_active": true, "kinetic_energy": "O 59%, S 41%", "motion": "stretches S–O antisymmetrically"}, {"frequency_cm-1": 895, "symmetry": "B1u (∥ c)", "relative_intensity": 58, "raman_active": false, "kinetic_energy": "O 65%, S 35%", "motion": "stretches S–O"}, {"frequency_cm-1": 907, "symmetry": "Ag", "relative_intensity": null, "raman_active": true, "kinetic_energy": "O 61%, S 39%", "motion": "stretches S–O antisymmetrically"}, {"frequency_cm-1": 922, "symmetry": "B3u (∥ a)", "relative_intensity": 1, "raman_active": false, "kinetic_energy": "O 68%, S 32%", "motion": "stretches S–O"}, {"frequency_cm-1": 926, "symmetry": "B2g", "relative_intensity": null, "raman_active": true, "kinetic_energy": "O 65%, S 35%", "motion": "stretches S–O"}, {"frequency_cm-1": 945, "symmetry": "Ag", "relative_intensity": null, "raman_active": true, "kinetic_energy": "O 74%, S 26%", "motion": "stretches S–O symmetrically"}, {"frequency_cm-1": 950, "symmetry": "B3u (∥ a)", "relative_intensity": 24, "raman_active": false, "kinetic_energy": "O 68%, S 32%", "motion": "stretches S–O"}, {"frequency_cm-1": 953, "symmetry": "B2g", "relative_intensity": null, "raman_active": true, "kinetic_energy": "O 70%, S 30%", "motion": "stretches S–O"}, {"frequency_cm-1": 969, "symmetry": "B1u (∥ c)", "relative_intensity": 18, "raman_active": false, "kinetic_energy": "O 68%, S 32%", "motion": "stretches S–O"}]}, "structure": {"cell": {"a": 7.925, "b": 5.499, "c": 6.81}, "sites": [["Pb", "4c", 0.1863, 0.25, 0.1377], ["S", "4c", 0.0342, 0.25, 0.6484], ["O", "4c", 0.1889, 0.25, 0.5155], ["O", "8d", 0.0611, 0.0296, 0.7845]], "relaxed_in": "r²SCAN", "starting_structure": "a calculated one from the Materials Project"}, "ground_state": {"method": "r²SCAN", "program": "dft", "energy_above_hull_meV_per_atom": 98, "magnetic_order": "none"}, "notes_on_the_results": {"notes": ["The Born charges, as means over directions and each element's atoms, are 3.55 for Pb, 2.62 for S and −2.06 for O. A line's dipole needn't follow from the mean Born charges, since their principal values run from 1.09 to 3.61 for S and from −3.18 to −1.20 for O."]}, "run_times": {"this_property": ["r²SCAN DFPT Γ-point phonons, permittivity and Born charges with their ground state (20 atoms, 36 k-points, further k-points of its own for the field's response): 20 s on 16 vCPUs (AMD EPYC)."]}}